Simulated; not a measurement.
{"formula": "HoIBr2", "space_group": "C2/m", "property": "refractive index and optical absorption", "method": {"name": "r²SCAN+rVV10 by independent particles, moved to HSE06's gap, without excitons, local fields, phonons or spin–orbit coupling", "program": "our DFT code", "known_error": "We have no test with 4f electrons held in the core, and in our tests on 54 other crystals with direct gaps over 1.2 eV, it missed the refractive index measured below the gap by 3% on average."}, "notes": ["Local fields would lower the index and the absorption most for light polarised perpendicular to its layers. In our tests on four layered semiconductors, that index less the one within the layers was 0.2 to 0.6 too high, so a large birefringence may be half the real one, and a small one many times too small or of the wrong sign. If p, d or f levels of I form a band edge, spin–orbit coupling mixes them, which can brighten a weak or forbidden transition, though not one that parity forbids, and can shrink the spread between polarisations. The 4f electrons of Ho are held in the core, so every transition from or to them is missing, and the real crystal can absorb light below these onsets.", "The onsets rest on HSE06's gap, which is too narrow in such halides, and leave out excitons, which lower a real edge and so take back part of that error. In our tests on five, that gap lay from 1.5 eV under the measured edge of absorption to 0.3 above it.", "Coordinates of k are in the reciprocal axes of the conventional cell.", "The remaining notes are on the crystal's structure and ground state.", "Ho is calculated as trivalent, with its 4f electrons held in the core, so their moment and levels are left out. Its PAW file is pslibrary's, regenerated with an added f projector that was set by agreement with VASP.", "The gap in r²SCAN+rVV10 is usually too narrow, but the 4f levels that are left out, above all Pr's and Tb's, can really lie inside a wide gap, and make the real one narrower still.", "With spin–orbit coupling a gap in r²SCAN+rVV10 is usually too narrow, so it needn't be nearer the real one than the gap without.", "The ground state's values with spin–orbit coupling are our DFT code's without it, plus the changes that VASP finds in r²SCAN, since our DFT code can't add it with our PAW files that hold 4f electrons in the core."], "caution": "Some of these results are doubtful; see the notes after them.", "values": {"refractive_index_at_long_wavelengths": 1.95, "electronic_permittivity": 3.79, "refractive_index_at_589_nm": 2.0, "refractive_index_at_589_nm_by_polarisation": {"at 27° from c": 1.96, "at 44° from a": 2.02, "along b": 2.04}, "birefringence_at_long_wavelengths": 0.065, "birefringence_at_589_nm": 0.079, "abbe_number": 22, "onset_of_direct_absorption_at_1_per_μm_eV": 4.57, "onset_above_band_gap_eV": 0.37, "onset_of_direct_absorption_at_10_per_μm_eV": 4.71, "direct_absorption_at_589_nm_per_μm": 0, "efficiency_of_an_ideal_solar_cell_0.5_μm_thick_by_direct_absorption_percent": 0.0}, "structure": {"cell": {"a": 7.016, "b": 12.755, "c": 6.856, "beta": 106.54}, "sites": [["Ho", "4g", 0, 0.1688, 0], ["I", "4i", 0.2353, 0, 0.2681], ["Br", "8j", 0.257, 0.1806, 0.7591]], "relaxed_in": "r²SCAN+rVV10", "starting_structure": "a calculated one, made by putting other elements into a structure from the Materials Project or the Crystallography Open Database and relaxing it with the learned potential PET-OMat"}, "ground_state": {"method": "r²SCAN+rVV10", "program": "our DFT code", "energy_above_hull_meV_per_atom": 2, "magnetic_order_without_4f_moments": "none"}, "notes_on_the_results": {"notes": ["Every transition is moved up by 0.63 eV, which makes the least direct gap 4.45 eV, as in HSE06. The band gap in HSE06 is 4.20 eV, and without phonons nothing is absorbed between the two.", "The transition across r²SCAN+rVV10's least direct gap, at a point near k = (0.08, 1, 0.01), is weak: its Kane energy 2|p|²/m is 0.14 eV, as a mean over polarisations. The first transition at that point whose mean Kane energy is 1 eV or more lies 0.25 eV higher.", "Some polarisation reaches 1 per μm at 4.53 eV, and at 4.66 eV all of them do, a spread of 0.13 eV. The first polarisation lies at 48° from c and the last at 31° from a, 90° apart.", "Up to 11 eV, the mean ε₂, smoothed by 0.1 eV, has peaks of 4.4 at 5.4 eV and 5.6 at 8.3 eV.", "Spin–orbit coupling, which is left out, narrows the least direct gap by an estimated 0.12 eV, and may move the onsets by as much.", "The remaining notes are on the crystal's structure and ground state.", "The ground state's band edges weren't searched for again with spin–orbit coupling, so its gap with that may be too wide."]}, "run_times": {"this_property": ["Our DFT code, HSE06 single point with band energies (8 atoms, 3×3×3 k-mesh, bands at 8 k-points): 74 s on 16 vCPUs (AMD EPYC).", "Our DFT code, r²SCAN+rVV10 single point with independent-particle optics (8 atoms, 4×4×4 k-mesh, 103 bands, k·p interpolation between the k-points): 1.8 min on 4 vCPUs (Intel Xeon).", "Our DFT code, r²SCAN+rVV10 single point with independent-particle optics (8 atoms, 4×4×4 k-mesh, 1 k-point for the optics, 34 empty bands): 50 s on 4 vCPUs (Intel Xeon).", "Together these used 30 vCPU-minutes."]}}